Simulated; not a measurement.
{"defect": "interstitial O", "place": "2.0 Å from the electrode's outer plane at interface 2", "stack": "monoclinic HfO₂(010) between TiN(001) electrodes with 3.7 more O per nm²", "series": ["Interstitial O, in a stack of monoclinic HfO₂(010) between TiN(001) electrodes with 3.7 more O per nm², by its depth", "Interstitial O at the interface, for monoclinic HfO₂ between electrodes, by the electrode", "Interstitials at interface 2, in a stack of monoclinic HfO₂(010) between TiN(001) electrodes with 3.7 more O per nm², by the element"], "model": "The clean cell has 296 atoms and an area of 107 Å², with sides of 10.6 and 10.7 Å. It repeats the electrode and the oxide with no vacuum, so it's a shorted capacitor with two interfaces, whose outer planes of metal are 21.8 Å apart. The electrode is 5 atomic planes of rock-salt TiN(001). It's strained by +2.5% and −3.0% in the plane, to fit the oxide, which has r²SCAN's lattice. The oxide has 4 O atoms beyond its formula for each interface. From interface 1 to 2, its planes of 8 cations have 12, 16, 16, 16, 16, 16, 16 and 12 O atoms before, between and after them. The learned potential PET-MAD annealed its faces from 2200 K, with springs that kept the electrode whole and the layers from mixing. r²SCAN took the lowest of 3 such stacks, tried 14 local disturbances on it (none of the last round lowered it by over 0.06 eV), and relaxed its atoms and period. It is one model, and a real interface has many structures. ", "method": "Plane-wave PAW DFT, with waves that fade out about a cutoff of 510 eV and end at 561, a shifted 2×2×1 k-mesh and 0.2 eV of Gaussian smearing, extrapolated to none. The meta-GGA r²SCAN relaxed all the atoms. The screened hybrid HSE06, the meta-GGA LAK and the GGA PBEsol are single points on its structures. Each functional's last run had a search for lower electronic states, and a free spin unless a note says otherwise. A hybrid gives the oxide the widest gap of these, and is the least suited to the metal. The learned potential PET-MAD tried it in 14 voids of this region, and relaxed 29 more starts around the best. r²SCAN relaxed 3 of the resulting forms. Before r²SCAN's lowest form was chosen, another learned potential relaxed 64 distortions of the best so far, and r²SCAN relaxed 1 of the new forms that it gave. The lattice is the clean stack's. Every formation energy includes r²SCAN's step to a 4×4×1 mesh, which is −0.06 eV. The oxide's band edges are its bulk's in the same functional, lined up by the potential at its inner atoms. The cell is neutral, so any charge on the defect comes from the electrodes, whose Fermi level sets it. Every value is for this cell's 9.4 × 10¹³ defects per cm², with no correction to a lone defect. Inside the oxide that density favours smaller charges, lowers a positive defect's levels and raises a negative one's. No value has vibrations or temperature.", "known_errors": "Against 10 measured barriers for electrons, in stacks with stoichiometric interfaces, HSE06 was 1.34 eV off on average (42% of their size), mostly too low. That failed our check, as it did no better between like cases than predicting no change. Against 8 measured barriers for electrons, in stacks with oxidised interfaces, HSE06 was 0.80 eV off on average (25% of their size), mostly too low. That failed our check, as it did no better between like cases than predicting no change. A defect's shift of the barrier had the measured sign in 9 of 9 cases in HSE06, as a median over sites, though 7 of those medians were under 0.1 eV. No formation energy or size of a shift was checked. Where this model's barriers differ from a real gate's, a defect inside the oxide can take another charge there, and its energy differs by about its charge times that. In r²SCAN, doubling the cell's area (at one k-point) lowered the formation energies of charged defects inside the oxide by 0.07 to 0.21 eV in HfO₂ (four cases, averaging 3.5% of their mean size) and by 0.4 to 0.5 eV in SiO₂ (three, 23%). It moved two in amorphous Al₂O₃ by −0.1 and +0.7 eV, the second of which had rebuilt the small cell's glass, and two at an interface by up to 0.06 eV. A harder search, from other random starts, agreed within 0.02 eV in 22 of 23 sampled cases, and lowered one O vacancy in a glass by 1.4 eV (23%). Both used only PET-MAD. Further starts from another learned potential lowered 5 of 50 cases by over 0.1 eV, by a median of 0.4 eV (19%) and up to 4.8, and the method says whether this case had those. No search annealed, so a lower form can still be missed, above all in a glass.", "notes": ["The barrier's shift is this form's, and not the defect's in general. In r²SCAN another form, in which no atom has left its site, is 0.38 eV higher, and at this cell's density shifts it by +0.16 eV instead of −0.03."], "conventions": "A formation energy exchanges atoms with O₂ molecules. Edges and peaks count from the Fermi level, and the near atoms' places from the defect, with z rising through the oxide from interface 1 to 2. The barrier runs from the Fermi level to the oxide's conduction edge. The bands' shift fades towards a far electrode because the two are shorted. The barrier's shift follows that of the bands back to the nearer interface, and a positive one raises the electrode's effective work function. A peak is one in the density of Kohn–Sham states on the oxide's atoms near the defect, between −5 and +2.8 eV, and isn't a charge transition level. An orbital of both spins that lay wholly on those atoms would count as two states.", "formation_energy_eV": {"HSE06": -2.24, "LAK": -2.28, "r²SCAN": -2.36, "PBEsol": -2.12}, "electron_barrier_of_the_clean_interface_eV": {"HSE06": 1.96, "LAK": 1.81, "r²SCAN": 1.71, "PBEsol": 1.47}, "shift_of_that_barrier_eV": {"HSE06": 0.01, "LAK": -0.03, "r²SCAN": -0.03, "PBEsol": -0.04}, "agreement_of_the_functionals": {"formation_energy": "the same sign in all, with a spread of 0.24 eV, or 11% of its mean size", "shift_of_the_barrier": "within 0.02 eV of zero in some, with a spread of 0.05 eV"}, "relaxed_structure": {"r²SCAN": {"bonds_angstrom": {"O297": {"Hf276": 2.03, "Ti14": 2.07, "Hf278": 2.17, "Ti15": 2.51}}, "new_bonds_between_host_atoms_angstrom": {"Ti19–O288": 2.02, "Hf277–O282": 2.12, "Hf279–O295": 2.33}, "broken_bonds_angstrom": {"Hf276–O288": 4.05, "Hf278–O282": 3.39}, "largest_move_of_a_host_atom_angstrom": {"within 5 Å": 1.69, "beyond": 0.51}, "near_atoms_angstrom": {"O297": [0.0, 0.0, 0.0], "Hf276": [-0.78, -1.02, -1.57], "Ti14": [1.1, 0.28, 1.73], "Hf278": [0.85, 1.71, -1.03], "O288": [2.16, 1.03, 0.3], "N3": [-0.89, 0.8, 2.17], "Ti15": [-1.18, -1.4, 1.72], "O284": [-1.36, -2.18, -0.01], "O266": [0.69, 0.31, -2.51], "N10": [0.88, -1.76, 2.04], "O281": [-0.45, 2.94, 0.01], "O287": [-2.94, 1.31, 0.09], "O262": [-1.93, 0.25, -2.62], "O260": [0.32, -2.21, -2.73], "Ti24": [-0.55, 2.92, 2.01], "Ti7": [-2.86, 1.2, 1.87], "N21": [1.48, 2.53, 2.15]}}}, "other_minima_without_the_electronic_search": {"r²SCAN": [{"eV_higher": 0.38, "bonded_to": "two Ti and one Hf"}, {"eV_higher": 0.42, "bonded_to": "two Ti and one Hf"}]}, "electrons": {"HSE06": {"oxide_edges_nearest_the_defect_in_the_clean_stack_eV": {"valence": -3.72, "conduction": 1.96}, "those_edges_as_the_layer_of_defects_shifts_them_eV": {"valence": -3.63, "conduction": 2.05}, "peaks_that_it_adds_in_that_gap": [{"eV": -3.29, "state": "filled", "states_on_the_near_atoms": 1.0, "mostly_on": ["O297", "O288"]}], "bader_electrons_gained_by_the_electrode": -1.04, "bader_charges": {"O297": -1.34, "Hf276": 2.69, "Ti14": 2.13, "Hf278": 2.73, "Ti15": 2.11}, "their_changes_from_the_clean_stack": {"Hf276": -0.02, "Ti14": 0.05, "Hf278": -0.01, "Ti15": 0.02}, "spin_on_the_near_atoms_muB": 0.0, "shift_of_the_oxide's_bands_eV_by_distance_from_that_interface": {"5 Å": 0.05, "8 Å": 0.01, "11 Å": 0.01, "14 Å": 0.02, "18 Å": 0.01}}, "LAK": {"oxide_edges_nearest_the_defect_in_the_clean_stack_eV": {"valence": -2.99, "conduction": 1.81}, "those_edges_as_the_layer_of_defects_shifts_them_eV": {"valence": -2.96, "conduction": 1.84}, "peaks_that_it_adds_in_that_gap": [{"eV": -2.66, "state": "filled", "states_on_the_near_atoms": 1.0, "mostly_on": ["O288", "O297"]}], "bader_electrons_gained_by_the_electrode": -1.02, "bader_charges": {"O297": -1.34, "Hf276": 2.7, "Ti14": 2.12, "Hf278": 2.74, "Ti15": 2.11}, "their_changes_from_the_clean_stack": {"Hf276": -0.02, "Ti14": 0.04, "Hf278": -0.01, "Ti15": 0.02}, "spin_on_the_near_atoms_muB": 0.0, "shift_of_the_oxide's_bands_eV_by_distance_from_that_interface": {"5 Å": 0.01, "8 Å": -0.02, "11 Å": -0.03, "14 Å": -0.01, "18 Å": -0.02}}, "r²SCAN": {"oxide_edges_nearest_the_defect_in_the_clean_stack_eV": {"valence": -2.87, "conduction": 1.71}, "those_edges_as_the_layer_of_defects_shifts_them_eV": {"valence": -2.84, "conduction": 1.74}, "peaks_that_it_adds_in_that_gap": [{"eV": -2.54, "state": "filled", "states_on_the_near_atoms": 1.0, "mostly_on": ["O297", "O288"]}], "bader_electrons_gained_by_the_electrode": -0.99, "bader_charges": {"O297": -1.31, "Hf276": 2.65, "Ti14": 2.06, "Hf278": 2.69, "Ti15": 2.05}, "their_changes_from_the_clean_stack": {"Hf276": -0.02, "Ti14": 0.05, "Hf278": -0.01, "Ti15": 0.02}, "spin_on_the_near_atoms_muB": 0.0, "shift_of_the_oxide's_bands_eV_by_distance_from_that_interface": {"5 Å": 0.01, "8 Å": -0.02, "11 Å": -0.03, "14 Å": -0.01, "18 Å": -0.02}}, "PBEsol": {"oxide_edges_nearest_the_defect_in_the_clean_stack_eV": {"valence": -2.5, "conduction": 1.47}, "those_edges_as_the_layer_of_defects_shifts_them_eV": {"valence": -2.48, "conduction": 1.49}, "peaks_that_it_adds_in_that_gap": [{"eV": -2.23, "state": "filled", "states_on_the_near_atoms": 1.0, "mostly_on": ["O297", "O288"]}], "bader_electrons_gained_by_the_electrode": -0.95, "bader_charges": {"O297": -1.25, "Hf276": 2.54, "Ti14": 1.96, "Hf278": 2.58, "Ti15": 1.95}, "their_changes_from_the_clean_stack": {"Hf276": -0.02, "Ti14": 0.05, "Hf278": -0.01, "Ti15": 0.03}, "spin_on_the_near_atoms_muB": 0.0, "shift_of_the_oxide's_bands_eV_by_distance_from_that_interface": {"5 Å": 0.0, "8 Å": -0.03, "11 Å": -0.03, "14 Å": -0.02, "18 Å": -0.02}}}, "run_times": ["survey of an interstitial's places with the learned potential PET-MAD (297 atoms): 142 s on 16 vCPUs (AMD EPYC).", "search of the defect's forms with the learned potential PET-MAD (297 atoms): 335 s on 16 vCPUs (Intel Xeon).", "relaxation with r²SCAN, 6 runs (296 to 297 atoms): 136 to 879 s each on 16 vCPUs (AMD EPYC).", "single point with r²SCAN, 4 runs (296 to 297 atoms): 256 to 1,535 s each on 32 vCPUs (AMD EPYC).", "relaxations with a learned potential, and not DFT (297 atoms): 16 s on one shared H100.", "single point with HSE06 (296 atoms): 221 s on one H100.", "single point with HSE06 (297 atoms): 263 s on one H200.", "single point with LAK, 2 runs (296 to 297 atoms): 731 to 1,342 s each on 32 vCPUs (AMD EPYC).", "single point with PBEsol, 2 runs (296 to 297 atoms): 474 to 1,119 s each on 32 vCPUs (AMD EPYC)."]}